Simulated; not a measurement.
{"formula": "Sr2SnGeSe4", "space_group": "P2/m", "property": "lattice thermal conductivity", "of": {"temperature_K": 300}, "method": {"name": "harmonic phonons by finite displacements in r²SCAN+rVV10", "program": "Our DFT code for the forces and phonopy 4.13 for the interpolation, with our own scripts for the force constants and sums", "known_error": "In our tests of r²SCAN, 11 of 136 crystals with a measured structure had an imaginary mode, and in 7 crystals whose lowest mode was at 20i to 73i cm⁻¹, VASP's lay within 9 cm⁻¹ of it."}, "notes": ["Wavevectors q are in the reciprocal axes of the conventional cell.", "The values leave out spin–orbit coupling.", "The remaining notes are on the crystal's structure and ground state.", "The gap in r²SCAN+rVV10 is typically 20 to 30% too narrow, by our tests."], "caution": "Some of these results are doubtful; see the notes after them.", "structure": {"cell": {"a": 7.417, "b": 4.279, "c": 7.427, "beta": 109.4}, "sites": [["Sr", "1a", 0, 0, 0], ["Sr", "1e", 0.5, 0.5, 0], ["Sn", "1f", 0, 0.5, 0.5], ["Ge", "1g", 0.5, 0, 0.5], ["Se", "2m", 0.2542, 0, 0.7387], ["Se", "2n", 0.2633, 0.5, 0.267]], "relaxed_in": "r²SCAN+rVV10", "starting_structure": "a calculated one from the Alexandria database"}, "values": {"conductivity_W_per_m_K": null}, "ground_state": {"method": "r²SCAN+rVV10", "program": "our DFT code", "energy_above_hull_meV_per_atom": 126, "magnetic_order": "none"}, "notes_on_the_results": {"notes": ["No conductivity was calculated, since the Boltzmann equation needs every phonon to be real.", "There are imaginary modes at 8 of the 8 wavevectors that were calculated. The lowest calculated mode is 73i cm⁻¹ at q = (0, 1/2, 0). It has 67% of its kinetic energy on Ge and 30% on Se. Ge moves furthest. So the crystal would distort at 0 K, unless zero-point motion prevents it. Heat can make such a structure stable, which harmonic phonons can't show."]}, "run_times": {"this_property": ["Our DFT code, r²SCAN+rVV10 single point (8 atoms, 128 k-points): 26 s on 4 vCPUs (Intel Xeon).", "Our DFT code, r²SCAN+rVV10 single point, 77 runs: from 5 s (8 atoms, 128 k-points) to 36 s (16 atoms, 64 k-points) on 16 vCPUs, summing to 22 min.", "Our DFT code, r²SCAN DFPT permittivity and Born charges with their ground state (8 atoms, 120 k-points, 539-point k-mesh for the density and further k-points of its own for the field's response): 2.5 min on 16 vCPUs (Intel Xeon).", "phonopy, phonon spectrum and thermal properties from given force constants (8 atoms): 2 s on 4 vCPUs (AMD EPYC).", "phonopy, phonon density of states from given force constants (8 atoms): 1 s on 4 vCPUs (AMD EPYC).", "Together these used 6.5 vCPU-hours."]}}